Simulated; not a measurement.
{"formula": "Ge4Se3S", "space_group": "P-1", "property": "electric field gradients and quadrupole couplings", "method": {"name": "r²SCAN+rVV10", "program": "dft", "known_error": "In our tests on 74 crystals, 83 quadrupole couplings of various elements lay typically 10% from the measured ones, and within 25% four times in five, though small ones can be far off."}, "notes": ["The gradients are for atoms at rest. Vzz is the tensor's principal value of largest size. A coupling is the size of eQVzz/h, for the isotope's tabulated quadrupole moment Q (Stone, IAEA, INDC(NDS)-0833, 2021). A site's number counts its element's sites in the structure's order.", "The remaining notes are on the crystal's structure and ground state.", "The gap in r²SCAN+rVV10 is typically 20 to 30% too narrow, by our tests."], "structure": {"cell": {"a": 5.877, "b": 5.877, "c": 11.481, "alpha": 101.78, "beta": 102.24, "gamma": 100.62}, "sites": [["Ge", "2i", 0.1279, 0.2457, 0.1247], ["Ge", "2i", 0.2415, 0.6162, 0.6207], ["Ge", "2i", 0.244, 0.8698, 0.3799], ["Ge", "2i", 0.3624, 0.255, 0.8678], ["Se", "2i", 0.2074, 0.6968, 0.1511], ["Se", "2i", 0.2975, 0.8065, 0.8499], ["Se", "2i", 0.3034, 0.2988, 0.3547], ["S", "2i", 0.1889, 0.2113, 0.6501]], "relaxed_in": "r²SCAN+rVV10", "starting_structure": "an ordered model of a disordered alloy, made by putting other elements into a structure from the Materials Project or the Crystallography Open Database and relaxing it with the learned potential PET-OMat"}, "values": {"sites": {"Ge1": {"Vzz_1e21_V_per_m2": -7.66, "asymmetry": 0.26, "isotope": "73Ge", "quadrupole_coupling_size_MHz": 36.3, "highest_NQR_line_MHz": 6.02}, "Ge2": {"Vzz_1e21_V_per_m2": -7.95, "asymmetry": 0.19, "isotope": "73Ge", "quadrupole_coupling_size_MHz": 37.7, "highest_NQR_line_MHz": 6.26}, "Ge3": {"Vzz_1e21_V_per_m2": -8.22, "asymmetry": 0.22, "isotope": "73Ge", "quadrupole_coupling_size_MHz": 39.0, "highest_NQR_line_MHz": 6.47}, "Ge4": {"Vzz_1e21_V_per_m2": -7.87, "asymmetry": 0.26, "isotope": "73Ge", "quadrupole_coupling_size_MHz": 37.3, "highest_NQR_line_MHz": 6.18}, "Se1": {"Vzz_1e21_V_per_m2": -11.6, "asymmetry": 0.23}, "Se2": {"Vzz_1e21_V_per_m2": -11.8, "asymmetry": 0.19}, "Se3": {"Vzz_1e21_V_per_m2": -10.8, "asymmetry": 0.09}, "S": {"Vzz_1e21_V_per_m2": -6.67, "asymmetry": 0.02, "Vzz_axis": "at 57° to its shortest bond (to Ge)", "isotope": "33S", "quadrupole_coupling_size_MHz": 11.2, "highest_NQR_line_MHz": 5.6}}}, "ground_state": {"method": "r²SCAN+rVV10", "program": "dft", "energy_above_hull_meV_per_atom": 31, "magnetic_order": "none"}, "notes_on_the_results": {"notes": ["By Löwdin's projections, S's p orbital along the axis of Vzz holds 1.63 electrons, and the two across it 1.41 each on average. These counts move charge from anions to cations, so they compare only between sites with like neighbours, and to about 0.03 electron. In our tests such counts followed large changes of a gradient, but not always those of about 10%."]}, "run_times": {"this_property": ["r²SCAN+rVV10 single point with electric field gradients (16 atoms, 140 k-points): 14 s on 16 vCPUs (AMD EPYC).", "r²SCAN+rVV10 single point (16 atoms, 140 k-points): 26 s on 16 vCPUs (AMD EPYC).", "Together these used 11 vCPU-minutes."]}}